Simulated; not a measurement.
{"formula": "Sr8AuAs5", "space_group": "I-4", "property": "electric field gradients and quadrupole couplings", "method": {"name": "r²SCAN+rVV10", "program": "dft", "known_error": "These runs use's own PAW data, which differ from the ground state's."}, "notes": ["The gradients are for atoms at rest. Vzz is the tensor's principal value of largest size. A coupling is the size of eQVzz/h, for the isotope's tabulated quadrupole moment Q (Stone, IAEA, INDC(NDS)-0833, 2021). A site's number counts its element's sites in the structure's order.", "Spin–orbit coupling is left out, which can move the gradients at and beside Au. In our tests it moved some heavy elements' by next to nothing, and Bi's in Bi₂Se₃ by over half.", "The remaining notes are on the crystal's structure and ground state.", "The gap in r²SCAN+rVV10 is typically 20 to 30% too narrow, by our tests.", "With spin–orbit coupling a gap in r²SCAN+rVV10 is usually too narrow, so it needn't be nearer the real one than the gap without."], "structure": {"cell": {"a": 9.461, "c": 9.386}, "sites": [["Sr", "8g", 0.0706, 0.1878, 0.3157], ["Sr", "8g", 0.0733, 0.3311, 0.9449], ["Au", "2a", 0, 0, 0], ["As", "2c", 0, 0.5, 0.25], ["As", "8g", 0.133, 0.2518, 0.6302]], "relaxed_in": "r²SCAN+rVV10", "starting_structure": "a calculated one from the Alexandria database"}, "values": {"sites": {"Sr1": {"Vzz_1e21_V_per_m2": 3.43, "asymmetry": 0.42, "isotope": "87Sr", "quadrupole_coupling_size_MHz": 25.3, "highest_NQR_line_MHz": 4.15}, "Sr2": {"Vzz_1e21_V_per_m2": 6.11, "asymmetry": 0.67, "isotope": "87Sr", "quadrupole_coupling_size_MHz": 45.1, "highest_NQR_line_MHz": 7.23}, "Au": {"Vzz_1e21_V_per_m2": -2.35, "asymmetry": 0.0, "Vzz_axis": "along c", "isotope": "197Au", "quadrupole_coupling_size_MHz": 31.1, "highest_NQR_line_MHz": 15.6}, "As1": {"Vzz_1e21_V_per_m2": 5.08, "asymmetry": 0.0, "isotope": "75As", "quadrupole_coupling_size_MHz": 38.2, "highest_NQR_line_MHz": 19.1}, "As2": {"Vzz_1e21_V_per_m2": 6.62, "asymmetry": 0.76, "isotope": "75As", "quadrupole_coupling_size_MHz": 49.8, "highest_NQR_line_MHz": 27.2}}}, "ground_state": {"method": "r²SCAN+rVV10", "program": "dft", "energy_above_hull_meV_per_atom": 0, "magnetic_order": "none"}, "notes_on_the_results": {"notes": ["By Löwdin's projections in the DFT code, Au's d orbitals hold 9.78 electrons, and dxy + dx²−y² − (dxz + dyz)/2 − dz² is −0.01, with z along the axis of Vzz. These counts move charge from anions to cations, so they compare only between sites with like neighbours, and to about 0.03 electron. A positive imbalance makes Vzz more positive, but uneven p orbitals, which aren't counted, often outweigh it.", "The gradient at Au is less sure than the known error says. Those of linear gold(I) were 11 to 38% too small, and those of square-planar gold(III) up to 1.9 mm/s off, most of all where the measured one is near zero."]}, "run_times": {"this_property": ["r²SCAN+rVV10 single point with electric field gradients (14 atoms, 96 k-points): 24 s on 4 vCPUs (Intel Xeon).", "r²SCAN+rVV10 single point (14 atoms, 96 k-points): 29 s on 4 vCPUs (AMD EPYC).", "Together these used 3.5 vCPU-minutes."]}}